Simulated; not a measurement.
{"material": "amorphous Ga₂O₃", "defect": "S in place of O", "method": "These results are calculated by density functional theory, in the hybrid HSE06 unless a key names another functional. The film is modelled by 6 periodic cells, with no surface, which were chosen from 8 for a low energy and a wide gap. First the learned potential PET-MAD-S 1.6 quenched them from the melt at about 50 K/ps, with springs to keep hot anions from pairing. r²SCAN then aged each by keeping whichever of over 100 local disturbances lowered it, and r²SCAN+rVV10 relaxed it to zero stress. Plain r²SCAN then relaxed its atoms once more. Each site is a random O atom of a cell. The film only relaxes about the defect, and isn't melted or annealed with it, so an impurity that was there during growth may be bonded otherwise. Our plane-wave PAW DFT code relaxed each charge at fixed volume and spin, first in r²SCAN (500 eV) from distorted starts and from the neighbouring charges' structures, and then in HSE06 (450 eV) from the best of those, at the k-point (¼, ¼, ¼), with Γ too for the band edges. Spin–orbit coupling and zero-point motion are left out. Charged cells have Kumagai and Oba's correction, and vertical levels that of Gake et al., both in our own code, with the film's dielectric constants from perturbation theory in r²SCAN, at Γ in one to three of its cells.", "known_error": "In our tests, mostly on vacancies, H and main-group guests in oxides and nitrides, a site's thermodynamic level in HSE06 moved by 0.05 eV in VASP at the same structures (root mean square), by 0.2 in a cell four times as large, and by 0.2 with 60% more starts, which moved a mean of six sites by 0.1. Most hardly moved, and a few by 1 eV or more. Those starts moved HSE06's vertical levels by 0.4 eV, and formation energies in both HSE06 and r²SCAN by 0.2, apart from two sites in Si₃N₄. Where we compared them, HSE06's gaps of such cells lay from about 1.5 eV under measured ones (SiO₂ and AlN) to about 1 over (Nb₂O₅), so whether a level near an edge is in a real film's gap isn't settled.", "check_against_measurements": "In HSE06, eleven vertical levels in amorphous oxides were 0.9 eV from measured absorption, photoemission and detrapping energies (root mean square), which misses our bar of 0.6, though an absorption also has the attraction that these leave out. The error in a change was 1.2 eV, against 2.1 for predicting none. HSE06's thermodynamic levels in two silicate glasses failed against redox potentials in melts: under 80% of pairs were in order, and changes were worse than predicting none. A melt compensates each charge and these cells don't, and the errors follow the defect's charge, by about 1 eV for each unit.", "definitions": "A level is the Fermi level at which two relaxed charges are equal in energy, whatever barrier lies between them. A vertical level keeps the atoms of its first charge, and has no attraction between electron and hole. Each method's edges are its own highest filled and lowest empty levels of the same cell with nothing added. They can be tail states, and they and the film's own traps can lie on the miscoordinated atoms that a fast quench leaves. U is the level at which a charge gains an electron less that at which it loses one. It is given only at sites where every carrier is on or beside the defect, so its mean needn't be the difference of the mean levels. A carrier counts as spread if under about half of it lies in a sphere of 15 atoms' volume. So small a cell can't hold a shallow, hydrogen-like state. A state with no unpaired electron is spin-restricted. Each method has its own state of each charge, which is the lowest that it found, except that one with a spread carrier has to be 0.7 eV lower to count, and one with a carrier trapped elsewhere 0.5 eV. Charges that weren't tried can be lower, as the film itself can trap further carriers. A bond is any contact within 0.45 Å of the covalent radii's sum that no third atom bridges at over 80°. Formation energies have the Fermi level at the method's own valence edge, and exchange atoms with orthorhombic S₈ and O₂ molecules. They leave out what the glass itself gained, where undoing the defect shows a gain. An atom's spin or share is that in its Voronoi cell.", "charges_tried": ["+2", "+1", "0", "−1"], "site": "2 of 6", "place_angstrom": [4.32, 9.54, 10.5], "bonds_of_the_O_that_was_there_in_r2scan": "Ga at 1.93, Ga at 1.99, Ga at 2.00, Ga at 2.18 Å", "the_host_cells_atoms_by_number_of_bonds_in_r2scan": {"Ga": {"4": 19, "5": 19, "6": 4}, "O": {"2": 2, "3": 53, "4": 8}}, "structure_before_relaxing_made_from_the_r2scan_host": {"lattice_angstrom": [[10.772, 0.074, 0.26], [0.074, 10.744, 0.221], [0.26, 0.223, 10.659]], "positions_angstrom": {"Ga1": [8.66, 9.15, 8.93], "Ga2": [5.09, 0.14, 0.2], "Ga3": [2.61, 4.61, 4.23], "Ga4": [6.27, 3.37, 10.54], "Ga5": [1.39, 2.46, 10.1], "Ga6": [2.58, 6.67, 6.36], "Ga7": [7.23, 2.0, 4.93], "Ga8": [5.84, 1.56, 8.2], "Ga9": [10.03, 5.46, 1.34], "Ga10": [8.7, 2.37, 1.81], "Ga11": [0.92, 3.1, 2.36], "Ga12": [4.63, 1.23, 5.63], "Ga13": [4.9, 5.85, 9.79], "Ga14": [5.24, 5.26, 2.27], "Ga15": [0.95, 8.96, 5.02], "Ga16": [7.4, 4.46, 7.57], "Ga17": [3.65, 9.39, 5.98], "Ga18": [5.76, 6.94, 7.0], "Ga19": [5.61, 9.08, 8.8], "Ga20": [10.11, 10.98, 7.26], "Ga21": [9.74, 5.95, 9.29], "Ga22": [10.93, 10.79, 10.36], "Ga23": [0.41, 8.39, 1.91], "Ga24": [4.31, 2.28, 2.69], "Ga25": [1.49, 1.57, 4.85], "Ga26": [3.27, 7.55, 3.47], "Ga27": [2.95, 7.79, 0.25], "Ga28": [2.09, 5.26, 9.38], "Ga29": [6.81, 7.63, 3.38], "Ga30": [5.12, 10.07, 3.13], "Ga31": [4.14, 4.08, 7.22], "Ga32": [7.16, 9.95, 5.97], "Ga33": [2.99, 10.2, 9.19], "Ga34": [10.86, 6.23, 4.3], "Ga35": [8.72, 1.88, 9.46], "Ga36": [8.7, 7.21, 5.88], "Ga37": [10.79, 3.38, 7.6], "Ga38": [7.86, 4.56, 4.27], "Ga39": [0.92, 8.17, 8.23], "Ga40": [8.25, 9.91, 1.34], "Ga41": [9.87, 0.3, 3.76], "Ga42": [7.17, 7.0, 0.48], "O43": [4.91, 7.31, 8.68], "O44": [9.12, 5.75, 4.71], "O45": [6.49, 4.9, 9.56], "O46": [9.9, 7.72, 8.8], "O47": [0.0, 9.32, 3.41], "O48": [5.4, 2.18, 4.23], "O49": [10.19, 9.26, 0.9], "O50": [7.25, 8.33, 9.73], "O51": [1.88, 8.6, 6.65], "O52": [7.67, 6.41, 7.15], "O53": [7.63, 8.35, 4.84], "O54": [10.49, 6.78, 2.52], "O55": [9.76, 1.83, 7.86], "O56": [1.87, 6.68, 4.57], "O57": [4.22, 7.48, 5.95], "O58": [7.63, 2.39, 0.34], "O59": [6.4, 0.94, 6.41], "O60": [3.78, 5.7, 3.22], "O61": [2.92, 0.62, 5.48], "O62": [0.81, 2.96, 5.79], "O63": [2.79, 2.83, 3.59], "O64": [4.08, 10.0, 7.77], "O65": [4.41, 2.29, 7.21], "O66": [3.24, 6.23, 10.67], "O67": [2.99, 4.82, 6.01], "O68": [8.68, 9.83, 7.24], "O69": [0.93, 4.59, 3.46], "O70": [6.25, 10.74, 9.34], "O71": [5.49, 6.38, 0.83], "O72": [2.75, 9.14, 4.31], "O73": [7.65, 3.6, 5.84], "O74": [6.44, 10.37, 1.71], "O75": [6.34, 8.75, 7.12], "O76": [7.81, 8.09, 1.88], "O77": [0.24, 10.02, 8.37], "O78": [5.3, 10.18, 4.97], "O79": [8.8, 10.69, 10.13], "O80": [8.27, 0.46, 4.75], "O81": [1.9, 0.68, 9.81], "O82": [10.39, 1.86, 10.51], "O83": [0.31, 10.75, 5.48], "O84": [5.05, 8.21, 3.03], "O85": [5.1, 2.04, 10.06], "O86": [1.62, 6.39, 7.92], "O87": [5.66, 5.04, 6.9], "O88": [9.98, 3.72, 1.88], "O89": [10.46, 7.62, 5.7], "O90": [0.43, 1.56, 3.26], "O91": [6.69, 5.75, 3.37], "O92": [9.4, 4.57, 8.15], "O93": [3.77, 4.57, 8.93], "O94": [4.09, 0.6, 1.95], "O95": [7.28, 2.7, 8.48], "O96": [0.46, 5.71, 10.17], "O97": [2.0, 8.68, 9.66], "O98": [8.96, 0.56, 2.13], "O99": [8.76, 5.98, 10.94], "O100": [7.85, 2.97, 3.35], "O101": [5.19, 3.55, 1.62], "O102": [2.24, 8.05, 1.91], "O103": [1.3, 3.58, 8.66], "O104": [1.89, 3.05, 0.83], "S105": [4.32, 9.54, 10.5]}}, "gap_in_hse06_ev": 3.72, "gap_in_r2scan_ev": 2.51, "levels": [{"charges": "+2/+1", "above_valence_edge_in_hse06_ev": 1.59, "below_conduction_edge_in_hse06_ev": 2.12, "above_valence_edge_in_r2scan_ev": 0.51}, {"charges": "+1/0", "above_valence_edge_in_hse06_ev": 0.53, "below_conduction_edge_in_hse06_ev": 3.19, "above_valence_edge_in_r2scan_ev": -0.15}, {"charges": "0/−1", "above_valence_edge_in_hse06_ev": null, "below_conduction_edge_in_hse06_ev": null, "notes_on_hse06": ["Here there is no value, as a carrier is spread over the cell at charge −1."]}, {"charges": "+2/0", "above_valence_edge_in_hse06_ev": 1.06, "below_conduction_edge_in_hse06_ev": 2.66, "above_valence_edge_in_r2scan_ev": 0.18}], "vertical_levels": [{"from_charge": "+1", "to_charge": "0", "above_valence_edge_in_hse06_ev": 1.82, "below_conduction_edge_in_hse06_ev": 1.9}, {"from_charge": "0", "to_charge": "+1", "above_valence_edge_in_hse06_ev": -0.28, "below_conduction_edge_in_hse06_ev": 4.0, "notes_on_hse06": ["Here it lies within the valence band."]}], "u_by_charge_in_hse06_ev": {"+1": -1.06}, "states_in_hse06": [{"charge": "+2", "unpaired_electrons": 0, "carriers": "on or beside the defect", "lowest_of_the_charges_tried_at_fermi_levels": "below 1.06 eV", "formation_energy_in_r2scan_ev": 2.55, "correction_included_in_hse06_ev": 0.72, "bonds_of_the_added_S": "O at 1.70, Ga at 2.27, Ga at 2.54 Å", "new_bonds_between_anions": ["O102–S105 at 1.70 Å"], "other_minima": [{"uncorrected_energy_over_this_in_hse06_ev": 0.97, "unpaired_electrons": 2, "carriers": "some trapped elsewhere in the film"}], "unpaired_electrons_tried_in_either_method": [0, 2], "starts": {"HSE06": 2, "r²SCAN": 14}, "largest_force_ev_per_angstrom": 0.034, "relaxed_positions_of_atoms_that_moved_over_0.15_angstrom": {"Ga2": [4.98, 0.37, 0.44], "Ga5": [1.32, 2.28, 10.09], "Ga7": [7.3, 2.1, 5.05], "Ga8": [5.74, 1.49, 8.36], "Ga17": [3.54, 9.44, 6.06], "Ga19": [5.57, 8.95, 8.72], "Ga20": [9.79, 11.01, 6.99], "Ga22": [10.73, 10.79, 10.14], "Ga23": [0.39, 8.77, 1.84], "Ga24": [4.4, 2.39, 2.85], "Ga26": [3.65, 7.42, 4.0], "Ga27": [1.6, 6.94, 0.31], "Ga28": [2.09, 5.01, 9.26], "Ga33": [2.84, 9.88, 9.33], "Ga34": [10.98, 6.3, 4.19], "Ga36": [8.74, 7.34, 5.75], "Ga39": [0.72, 8.05, 8.08], "O44": [9.16, 5.99, 4.28], "O46": [9.77, 7.53, 8.65], "O48": [5.48, 2.24, 4.39], "O49": [10.04, 9.39, 0.84], "O52": [7.68, 6.38, 6.85], "O53": [7.69, 8.52, 4.74], "O54": [11.01, 6.92, 2.17], "O64": [3.91, 9.77, 7.89], "O66": [3.1, 5.94, 10.69], "O68": [8.55, 9.63, 7.09], "O69": [0.97, 4.64, 3.32], "O70": [5.67, 10.6, 9.58], "O73": [7.85, 3.68, 5.86], "O75": [6.18, 8.68, 7.02], "O77": [-0.2, 9.84, 8.26], "O79": [8.56, 10.74, 10.08], "O80": [8.53, 0.68, 5.03], "O81": [1.7, 0.53, 9.56], "O84": [5.14, 8.22, 3.15], "O86": [1.52, 6.26, 7.91], "O94": [4.1, 0.72, 2.14], "O97": [1.63, 8.45, 9.64], "O102": [2.28, 8.41, 1.45], "O104": [1.86, 2.86, 0.78], "S105": [3.88, 9.25, 11.26]}}, {"charge": "+1", "unpaired_electrons": 1, "carriers": "on or beside the defect", "formation_energy_in_r2scan_ev": 3.06, "correction_included_in_hse06_ev": 0.29, "bonds_of_the_added_S": "Ga at 2.30, Ga at 2.33, Ga at 2.38, Ga at 2.55 Å", "atoms_with_most_spin": [{"atom": "S105", "spin": 0.44}, {"atom": "O70", "spin": 0.39, "from_the_added_atom_angstrom": 2.5, "bonds": "Ga at 1.90, Ga at 1.92, Ga at 2.09 Å"}], "other_minima": [{"uncorrected_energy_over_this_in_hse06_ev": 0.13, "unpaired_electrons": 1}], "unpaired_electrons_tried_in_either_method": [1], "starts": {"HSE06": 2, "r²SCAN": 14}, "largest_force_ev_per_angstrom": 0.028, "relaxed_positions_of_atoms_that_moved_over_0.15_angstrom": {"Ga2": [5.21, 0.47, 0.45], "Ga4": [6.36, 3.5, 10.57], "Ga19": [5.71, 8.99, 8.7], "Ga24": [4.37, 2.4, 2.82], "Ga27": [2.57, 7.51, 0.25], "O66": [3.21, 6.05, 10.66], "O70": [6.09, 10.69, 9.45], "O74": [6.52, 10.54, 1.87], "O77": [-0.01, 9.89, 8.39], "O81": [1.81, 0.64, 9.62], "O85": [5.19, 2.16, 10.09], "O94": [4.16, 0.73, 2.07], "S105": [4.41, 9.51, 10.82]}}, {"charge": "0", "unpaired_electrons": 0, "lowest_of_the_charges_tried_at_fermi_levels": "above 1.06 eV", "formation_energy_in_r2scan_ev": 2.91, "bonds_of_the_added_S": "Ga at 2.24, Ga at 2.31, Ga at 2.32, Ga at 2.44 Å", "unpaired_electrons_tried_in_either_method": [0], "starts": {"HSE06": 1, "r²SCAN": 9}, "largest_force_ev_per_angstrom": 0.009, "relaxed_positions_of_atoms_that_moved_over_0.15_angstrom": {"Ga2": [5.23, 0.36, 0.28], "Ga23": [0.22, 8.36, 1.99], "Ga27": [2.58, 7.52, 0.33], "O54": [10.3, 6.75, 2.56], "O66": [3.2, 6.05, 10.66], "O74": [6.51, 10.52, 1.81], "O77": [0.02, 9.9, 8.39], "O81": [1.83, 0.61, 9.67], "O102": [2.0, 7.86, 2.0], "S105": [4.44, 9.32, 10.85]}}, {"charge": "−1", "unpaired_electrons": 1, "carriers": "some spread over the cell", "bonds_of_the_added_S": "Ga at 2.25, Ga at 2.31, Ga at 2.33, Ga at 2.44 Å", "atoms_with_most_spin": [{"atom": "Ga29", "spin": 0.03, "from_the_added_atom_angstrom": 4.4, "bonds": "O at 1.82, O at 1.86, O at 1.89, O at 1.89 Å"}], "unpaired_electrons_tried_in_either_method": [1], "starts": {"HSE06": 3, "r²SCAN": 11}, "largest_force_ev_per_angstrom": 0.031, "relaxed_positions_of_atoms_that_moved_over_0.15_angstrom": {"Ga2": [5.22, 0.37, 0.28], "Ga23": [0.21, 8.36, 1.99], "Ga27": [2.58, 7.52, 0.33], "O54": [10.29, 6.75, 2.57], "O66": [3.19, 6.04, 10.66], "O74": [6.51, 10.54, 1.81], "O77": [0.04, 9.91, 8.38], "O81": [1.84, 0.61, 9.68], "O102": [1.99, 7.85, 2.01], "S105": [4.44, 9.31, 10.85]}}]}